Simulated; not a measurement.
{"formula": "KAl(CO3)2", "space_group": "R-3", "property": "spin–orbit splittings at the band edges", "method": {"name": "r²SCAN with spin–orbit coupling", "program": "dft", "known_error": "In our tests on 11 semiconductors with no atom heavier than tellurium, r²SCAN's split-off energies were typically 5% under the measured ones (in Carrier and Wei, arXiv:cond-mat/0403409), while its gaps are usually too narrow, and its spin splittings have had only one test against measurement (Sakano et al., arXiv:1205.3005)."}, "notes": ["The bands, and so the gap, were made self-consistent with spin–orbit coupling, with no atom moved.", "The crystal has an inversion, which with time reversal keeps every level twofold, so no band's spins are split.", "Coordinates of k are in the reciprocal axes of the conventional cell.", "The remaining notes are on the crystal's structure and ground state.", "The gap in r²SCAN is typically 20 to 30% too narrow, by our tests."], "structure": {"cell": {"a": 4.702, "c": 17.836}, "sites": [["K", "3a", 0, 0, 0], ["Al", "3b", 0, 0, 0.5], ["C", "6c", 0, 0, 0.2261], ["O", "18f", 0.0339, 0.4325, 0.8949]], "relaxed_in": "r²SCAN", "starting_structure": "a guess, made by putting other elements into another crystal's structure, and relaxing or resizing it with learned potentials"}, "values": {"r²SCAN_gap_without_the_coupling_eV": 5.46, "r²SCAN_gap_with_the_coupling_eV": 5.46, "valence_top_at": "zone-boundary point k = (0, 0.5, 1)", "conduction_bottom_at": "zone-boundary point k = (0, 0, 1.5)", "valence_spin_splitting_meV": 0, "valence_spin_splitting_coefficient_α_eV_Å": 0, "conduction_spin_splitting_meV": 0, "conduction_spin_splitting_coefficient_α_eV_Å": 0}, "ground_state": {"method": "r²SCAN", "program": "dft", "energy_above_hull_meV_per_atom": 0, "magnetic_order": "none"}, "notes_on_the_results": {"notes": ["Without the coupling, neither edge is a threefold level that lies clear of the other bands, so no split-off energy is given."]}, "run_times": {"this_property": ["r²SCAN+SOC single point with band energies (10 atoms, 81 k-points, with a search for the band edges over many further k-points): 8 s on 16 vCPUs (Intel Xeon)."]}}